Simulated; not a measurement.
{"formula": "NiInPuO6", "space_group": "P-31c", "property": "electric field gradients and quadrupole couplings", "method": {"name": "r²SCAN+U (U = 2.4 eV on Ni and 1 eV on Pu)", "program": "our DFT code", "known_error": "In our tests on 74 crystals, none a known magnet or with a U, 83 quadrupole couplings lay typically 10% from the measured ones, but small ones can be far off, and in four salts with nearly degenerate d orbitals Fe's Mössbauer splittings were mostly 1.6 to 3 times too large."}, "notes": ["The gradients are for atoms at rest. Vzz is the tensor's principal value of largest size. A coupling is the size of eQVzz/h, for the isotope's tabulated quadrupole moment Q (Stone, IAEA, INDC(NDS)-0833, 2021).", "Spin–orbit coupling is left out, which can move the gradients at and beside In and Pu. In our tests it moved some heavy elements' by next to nothing, and Bi's in Bi₂Se₃ by over half.", "The gradient at Ni is less sure than the known error says. In our repeats of gradients over 0.3 × 10²¹ V/m² that passed our other checks, our DFT code's and VASP's sizes differed by over a quarter at 17 of 48 sites of Ni and 12 of 44 of Ir, against 4% of all others.", "The gradients are those of the magnetic state, whose order, uneven filling of the orbitals or slight distortion can give a site a gradient or an asymmetry that the structure's symmetry forbids. Where it makes a site's atoms differ, the largest is given. An NQR line leaves out the hyperfine field of that order, which would split it.", "The remaining notes are on the crystal's structure and ground state.", "In our tests on oxides, the gap in r²SCAN with a U missed measured ones by 0.5 eV on average, and was about as often too wide as too narrow.", "With spin–orbit coupling a gap in r²SCAN+U is usually too narrow, so it needn't be nearer the real one than the gap without.", "r²SCAN+U can choose the wrong magnetic order, or give one to a crystal that really has none."], "caution": "The crystal's structure or ground state is in some doubt; see the notes after the results.", "structure": {"cell": {"a": 5.182, "c": 9.406}, "sites": [["Ni", "2c", "1/3", "2/3", 0.25], ["In", "2b", 0, 0, 0], ["Pu", "2d", "2/3", "1/3", 0.25], ["O", "12i", 0.0068, 0.3477, 0.6322]], "relaxed_in": "r²SCAN+U (U = 2.4 eV on Ni and 1 eV on Pu)", "starting_structure": "a calculated one from the Alexandria database"}, "values": {"sites": {"Ni": {"Vzz_1e21_V_per_m2": -1.02, "asymmetry": 0.0, "isotope": "61Ni", "quadrupole_coupling_size_MHz": 3.98, "highest_NQR_line_MHz": 1.99}, "In": {"Vzz_1e21_V_per_m2": -0.59, "asymmetry": 0.0, "Vzz_axis": "along c", "isotope": "115In", "quadrupole_coupling_size_MHz": 11.1, "highest_NQR_line_MHz": 1.85}, "Pu": {"Vzz_1e21_V_per_m2": null}, "O": {"Vzz_1e21_V_per_m2": -6.13, "asymmetry": 0.72, "isotope": "17O", "quadrupole_coupling_size_MHz": 3.8, "highest_NQR_line_MHz": 1.05}}}, "ground_state": {"method": "r²SCAN+U", "program": "our DFT code", "energy_above_hull_meV_per_atom": 138, "magnetic_order": "antiferromagnetic"}, "notes_on_the_results": {"notes": ["In 10²¹ V/m², Vzz comes out as +0.3 (asymmetry 0.00) at Pu. That isn't given as a value, since the f shell may be partly filled, and this calculation can't be relied on for which of its orbitals are filled.", "By Löwdin's projections, In's p orbital along the axis of Vzz holds 0.36 electrons, and the two across it 0.37 each on average. These counts move charge from anions to cations, so they compare only between sites with like neighbours, and to about 0.03 electron. In our tests an imbalance of under 0.2 electron followed the gradient poorly.", "The remaining notes are on the crystal's structure and ground state.", "The ground state's moments on plutonium are the spins alone, without the orbital moments that spin–orbit coupling brings. The real moments on plutonium, and their order, may be quite different, or they may vanish.", "The electrons with a U may settle in several states, and this is the lowest that a search found in this cell."]}, "run_times": {"this_property": ["Our DFT code, r²SCAN+U single point with electric field gradients (18 atoms, 196 k-points, spin-polarised): 46 s on 16 vCPUs (Intel Xeon).", "Our DFT code, r²SCAN+U single point (18 atoms, 196 k-points, spin-polarised): 57 s on 16 vCPUs (Intel Xeon).", "Together these used 27 vCPU-minutes."]}}